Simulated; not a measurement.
{"formula": "NdCdPO", "space_group": "R-3m", "property": "refractive index and optical absorption", "method": {"name": "r²SCAN by independent particles, moved to HSE06's gap, without excitons, local fields, phonons or spin–orbit coupling", "program": "our DFT code", "known_error": "We have no test with 4f electrons held in the core, and in our tests on 54 other crystals with direct gaps over 1.2 eV, it missed the refractive index measured below the gap by 3% on average."}, "notes": ["The 4f electrons of Nd are held in the core, so every transition from or to them is missing, and the real crystal can absorb light below these onsets.", "The onsets share the error of HSE06's gap. In our tests on six semiconductors with 4f electrons in the core, HSE06's gap was narrower than the measured one, mostly an edge of absorption, by 0.35 eV on average and by up to 0.6.", "The remaining notes are on the crystal's structure and ground state.", "Nd is calculated as trivalent, with its 4f electrons held in the core, so their moment and levels are left out. Its PAW file is pslibrary's, regenerated with an added f projector that was set by agreement with VASP.", "The gap in r²SCAN is typically 20 to 30% too narrow, by our tests."], "caution": "Some of these results are doubtful; see the notes after them.", "values": {"refractive_index_at_long_wavelengths": 2.79, "electronic_permittivity": 7.78, "refractive_index_at_589_nm": 3.08, "refractive_index_at_589_nm_by_polarisation": {"across c": 3.04, "along c": 3.15}, "birefringence_at_long_wavelengths": 0.093, "birefringence_at_589_nm": 0.114, "abbe_number": null, "onset_of_direct_absorption_at_1_per_μm_eV": 2.72, "onset_above_band_gap_eV": 0.79, "onset_of_direct_absorption_at_10_per_μm_eV": 3.03, "direct_absorption_at_589_nm_per_μm": 0.19, "efficiency_of_an_ideal_solar_cell_0.5_μm_thick_by_direct_absorption_percent": 8.4}, "structure": {"cell": {"a": 4.137, "c": 31.893}, "sites": [["Nd", "6c", 0, 0, 0.1213], ["Cd", "6c", 0, 0, 0.3025], ["P", "6c", 0, 0, 0.392], ["O", "6c", 0, 0, 0.1939]], "relaxed_in": "r²SCAN", "starting_structure": "a calculated one, made by putting other elements into a structure from the Materials Project or the Crystallography Open Database and relaxing it with the learned potential PET-OMat"}, "ground_state": {"method": "r²SCAN", "program": "our DFT code", "energy_above_hull_meV_per_atom": 0, "magnetic_order_without_4f_moments": "none"}, "notes_on_the_results": {"notes": ["Every transition is moved up by 0.38 eV, which makes the least direct gap 2.02 eV, as in HSE06. The band gap in HSE06 is 1.93 eV, and without phonons nothing is absorbed between the two.", "The transition across r²SCAN's least direct gap, at Γ, is weak: its Kane energy 2|p|²/m is 0.41 eV, as a mean over polarisations (0.61 across c and 0.00 along c). That is summed over the 2 transitions within about 0.03 eV of the lowest. The first transition at that point whose mean Kane energy is 1 eV or more lies 0.92 eV higher.", "Direct absorption that is under 1 per μm, but can still matter in a thick piece, begins at the least direct gap of 2.02 eV.", "Up to 9 eV, the mean ε₂, smoothed by 0.1 eV, has peaks of 12 at 3.9 eV and 14 at 5.5 eV.", "Light of 589 nm lies above the direct gap, so the index there is the real part of a complex one, which we haven't tested and which can change fast with the wavelength. The mean index rises by 0.2955 from 656 to 486 nm, for an Abbe number of 7.0, which doesn't count, since the crystal absorbs at or near those wavelengths.", "Sunlight (AM1.5G) offers 16.3 mA/cm² above the band gap of 1.93 eV, of which a film 500 nm thick on a mirror, with no reflection at its front, absorbs 5.7 by direct transitions. With only the radiative loss of a perfect absorber with that gap, a film's efficiency would be 8.4%."]}, "run_times": {"this_property": ["Our DFT code, HSE06 single point with band energies (8 atoms, 100 k-points, bands at 2 k-points): 28 s on 16 vCPUs (AMD EPYC).", "Our DFT code, r²SCAN single point with independent-particle optics (8 atoms, 98 k-points, 83 bands, k·p interpolation between the k-points): 59 s on 4 vCPUs (Intel Xeon).", "Our DFT code, r²SCAN single point with independent-particle optics (8 atoms, 98 k-points, 1 k-point for the optics, 24 empty bands): 12 s on 4 vCPUs (Intel Xeon).", "Together these used 12 vCPU-minutes."]}}